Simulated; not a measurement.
{"formula": "InGa3Sn", "space_group": "P-1", "property": "Bader charges", "method": {"name": "r²SCAN, with Bader's analysis of the density", "program": "our DFT code", "known_error": "In our tests on over 100 crystals, our DFT code's and VASP's mean charges of an element differed by 0.01 e in the median, and by about 0.3 e at most, in perchlorates, where our DFT code's match a calculation with all the electrons."}, "notes": ["A Bader charge is not an oxidation state: in a salt it's usually smaller, and in an alloy it also counts how the atoms share the space.", "Our own script averages the atoms' charges, and gives any maximum of the density on a bond between two like atoms of a non-metal or metalloid to those atoms.", "Electrons between the atoms, as in an electride, count as an atom's unless the density has a maximum there.", "The values leave out spin–orbit coupling.", "The remaining notes are on the crystal's structure and ground state.", "r²SCAN puts grey tin, the reference for Sn, about 0.1 eV per atom too far below white tin, the metal (against the real difference in Mehl et al., arXiv:2010.07168). So a metal's formation energy can be about 0.1 eV too high for each Sn atom, as our fit to measured intermetallics also finds, with a wide scatter. That changes its energy above the hull only where elemental Sn is a competing phase."], "caution": "The crystal's structure or ground state is in some doubt; see the notes after the results.", "structure": {"cell": {"a": 4.755, "b": 6.628, "c": 8.712, "alpha": 117.53, "beta": 107.19, "gamma": 97.04}, "sites": [["In", "2i", 0.082, 0.275, 0.1349], ["Ga", "2i", 0.1809, 0.7897, 0.3424], ["Ga", "2i", 0.2601, 0.2597, 0.5114], ["Ga", "2i", 0.313, 0.7235, 0.6474], ["Sn", "2i", 0.4349, 0.2326, 0.8698]], "relaxed_in": "r²SCAN", "starting_structure": "a calculated one from the Alexandria database"}, "values": {"mean_charges_e": {"In": 0.2, "Ga": -0.06, "Sn": -0.01}, "mean_basin_volumes_Å3": {"In": 25.1, "Ga": 19.4, "Sn": 27.4}}, "ground_state": {"method": "r²SCAN", "program": "our DFT code", "energy_above_hull_meV_per_atom": 104, "magnetic_order": "none"}, "notes_on_the_results": {"notes": ["The remaining notes are on the crystal's structure and ground state.", "The crystal's relaxation moved far from the starting structure."]}, "run_times": {"this_property": ["Our DFT code, r²SCAN single point with Bader charges (10 atoms, 420 k-points): 29 s on 16 vCPUs (AMD EPYC)."]}}